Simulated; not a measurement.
{"formula": "K2Ca(SO4)2·H2O", "space_group": "P2_1/m", "property": "electronic permittivity and Born charges", "method": {"name": "HSE06 perturbation theory, with the ions held, on the structure from r²SCAN", "program": "dft", "known_error": "In our tests of HSE06 on 19 crystals without moments, the electronic permittivity was typically 2% from the measured one, and at worst 35% too low, but no tested crystal was molecular or hydrogen-bonded."}, "notes": ["The indices and the reflectance, at normal incidence, hold well below the gap and above the vibrations, and the polarisability is by Clausius and Mossotti's relation. A single permittivity is a mean over directions, and the single index and the reflectance follow from the mean electronic permittivity. The principal indices are listed lowest first, and the birefringence is their spread.", "Tensors have x along a and y in the plane of a and b, and a Born tensor is that of the atom at its site's listed position, with a row for each direction of the field. An element's sites are numbered in the structure's order.", "The structure's stability wasn't tested in HSE06.", "The remaining notes are on the crystal's structure and ground state.", "The gap in r²SCAN is typically 20 to 30% too narrow, by our tests."], "structure": {"cell": {"a": 6.23, "b": 7.119, "c": 9.741, "beta": 103.94}, "sites": [["K", "4f", 0.1954, 0.0078, 0.3359], ["Ca", "2e", 0.3333, 0.25, 0.9673], ["H", "4f", 0.4038, 0.6397, 0.7518], ["S", "2e", 0.2665, 0.25, 0.6381], ["S", "2e", 0.8393, 0.25, 0.9886], ["O", "2e", 0.0182, 0.25, 0.1183], ["O", "2e", 0.0525, 0.25, 0.5314], ["O", "2e", 0.4499, 0.25, 0.5657], ["O", "2e", 0.5009, 0.25, 0.2231], ["O", "2e", 0.9427, 0.25, 0.8664], ["O", "4f", 0.2804, 0.0828, 0.7317], ["O", "4f", 0.3063, 0.5832, 0.0199]], "relaxed_in": "r²SCAN", "starting_structure": "a measured one from the Crystallography Open Database"}, "values": {"electronic_permittivity": 2.28, "refractive_index": 1.51, "principal_refractive_indices": [1.5, 1.516, 1.516], "birefringence": 0.016, "reflectance_below_the_gap": 0.041, "electronic_polarisability_Å3_per_formula_unit": 15.0, "electronic_permittivity_tensor": [[2.3, 0, 0], [0, 2.3, 0], [0, 0, 2.25]], "born_charges_e": [{"site": "K", "mean": 1.21, "tensor": [[1.18, -0.02, 0.01], [0.03, 1.16, 0.08], [0, 0.11, 1.28]]}, {"site": "Ca", "mean": 2.42, "tensor": [[2.69, 0, 0], [0, 2.35, 0], [0.03, 0, 2.23]]}, {"site": "H", "mean": 0.62, "tensor": [[0.41, 0.26, 0], [0.31, 1.06, 0.16], [0.03, 0.2, 0.4]]}, {"site": "S1", "mean": 3.27, "tensor": [[3.17, 0, -0.02], [0, 3.05, 0], [-0.1, 0, 3.6]]}, {"site": "S2", "mean": 3.4, "tensor": [[3.79, 0, -0.03], [0, 3.42, 0], [-0.06, 0, 2.99]]}, {"site": "O1", "mean": -1.38, "tensor": [[-1.46, 0, -0.49], [0, -0.99, 0], [-0.44, 0, -1.67]]}, {"site": "O2", "mean": -1.38, "tensor": [[-1.55, 0, -0.43], [0, -0.98, 0], [-0.46, 0, -1.62]]}, {"site": "O3", "mean": -1.38, "tensor": [[-1.86, 0, 0.38], [0, -0.96, 0], [0.44, 0, -1.33]]}, {"site": "O4", "mean": -1.15, "tensor": [[-0.89, 0, 0.04], [0, -1.48, 0], [-0.01, 0, -1.08]]}, {"site": "O5", "mean": -1.45, "tensor": [[-1.75, 0, 0.52], [0, -0.98, 0], [0.48, 0, -1.62]]}, {"site": "O6", "mean": -1.49, "tensor": [[-1.0, 0.03, 0.04], [0.03, -1.91, 0.56], [0.06, 0.51, -1.55]]}, {"site": "O7", "mean": -1.52, "tensor": [[-1.66, 0.52, -0.02], [0.55, -2.02, -0.03], [-0.02, -0.04, -0.87]]}]}, "measured": ["Measured: size of the birefringence 0.017 (syngenite)."], "ground_state": {"method": "r²SCAN", "program": "dft", "energy_above_hull_meV_per_atom": 0, "magnetic_order": "none"}, "run_times": {"this_property": ["HSE06 single point (32 atoms, 6 k-points): 18 s on 16 vCPUs (Intel Xeon).", "HSE06 DFPT permittivity and Born charges with their ground state (32 atoms, 6 k-points, further k-points of its own for the field's response): 2.1 min on 16 vCPUs (Intel Xeon).", "Together these used 38 vCPU-minutes."]}}